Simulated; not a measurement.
{"material": "amorphous SiO₂/largely crystalline HfO₂ with an oxide layer of 75% La and 25% Ba", "family": "dipole layers between amorphous silica and largely crystalline hafnia", "design": {"dopant": "La", "codopant": "Ba", "share": 25}, "added_cations_1e14_per_cm2": {"Ba": 1.81, "La": 5.44}, "method": "Learned potentials made this structure. NEP89 quenched the two films, and PET-MAD relaxed them, and then, with every mass set to 25 u, melted the middle of the stack at 5000 K, held it at 3200 K for 4.5 ps, cooled it to 1400 K in 9 ps and then to 100 K, and relaxed it. r²SCAN at 500 eV (PAW, Γ point, dipole correction) then relaxed it for up to 12 steps, towards 0.12 eV/Å. Atoms tagged 0 stayed where the potentials put them, and those tagged 2 moved as one body. The undoped stacks' and crystalline oxides' values were calculated beforehand in the DFT code, with the same PAW files. A threshold shift is the vacuum step of a blank, which is the same stack with a layer of HfO₂, less this stack's.", "check_against_measurements": "This method missed its check: for six elements, differences between mean shifts were 0.32 V off, where 0.25 was allowed and predicting no change gives 0.44. That supports a large change's direction, and not its size. The other quantities are unchecked. No measured shift was compared for Ba.", "limits": "There is no silicon channel, gate metal or fixed charge, and the layer was put at the interface by hand. The potentials have no explicit long-range electrostatics. PET-MAD's energies favour large dipoles more than r²SCAN's do, so it probably exaggerates differences between layers. The slab's free faces can set its gap. The melt's height is fixed by an assumed volume for each oxide, which the added thickness mostly repeats.", "note": "This is one small glass. Its step scatters from glass to glass by 0.6 to 1.2 V, depending on the layer, so only the mean of many is a prediction. A state's shares are as the DFT code divides it among the atoms, and another division would give other shares.", "zero_of_the_shifts": "The blank only adds HfO₂ to HfO₂, which should shift nothing, yet its vacuum step lies 0.26 ± 0.05 V from that of the stack with no layer, for an unknown cause. So the zero of these shifts is unsure by about that much, and those from the blank were mostly more negative than the measured ones.", "threshold_shift_of_all_cells_V": {"mean": -0.888, "standard_error": 0.074, "cells": 128, "mean_from_the_stack_with_no_layer": -0.624}, "r2SCAN": {"vacuum_step_hafnia_less_silica_eV": -0.725, "slab_gap_eV": 4.181, "highest_filled_state_shares": {"Si": 0.0, "O": 0.91, "Hf": 0.03, "La": 0.06, "Ba": 0.0}, "lowest_empty_state_shares": {"Si": 0.0, "O": 0.4, "Hf": 0.6, "La": 0.0, "Ba": 0.0}, "threshold_shift_V": 0.104, "largest_force_left_eV_per_angstrom": 0.648, "dopants": {"Ba": {"effective_coordination_number": 5.58, "oxygen_bond_angstrom": 2.691, "share_of_its_oxygens_on_Si": 0.58, "share_of_its_oxygens_on_Hf": 0.42}, "La": {"effective_coordination_number": 5.6, "oxygen_bond_angstrom": 2.448, "share_of_its_oxygens_on_Si": 0.6, "share_of_its_oxygens_on_Hf": 0.52}}, "Si_O_Si_bridges": 41, "oxygens_on_one_Si": 14, "O_O_bonds": 0}, "structure_from_the_learned_potentials": {"cell_angstrom": [10.5, 10.5, 30.0], "elements": "Si O O Si Si O O O O Si O O O Si O Si O Si O O O O Si O Si Si Si Si O O Si O O O Si Si Si Si O O O O Si O O O Si O O O O O O O O Si O O O O O O O O O Si O Si O Si O Si O O O Hf O O Hf O Hf Hf Hf O O Hf Hf O Hf O O O Hf O Hf O O O O O Hf Hf O O Hf O Hf O O O O O O Hf Hf O O Hf O O O O O Hf O Hf O O O Hf O Hf O O O Hf Hf O O Hf O O O O La O La O O O O La La O La O O O O La O Ba Ba", "tags": "0111101011101010110111000111001100110100100001010011111111011110001000012122112121212112222112111121222122111121111221221211222222122112121121211111111111111111111", "positions_angstrom": [[6.169, 8.598, 8.65], [1.282, 10.134, 11.513], [9.736, 3.15, 9.788], [10.291, 9.922, 10.936], [8.158, 8.22, 12.198], [3.147, 6.063, 6.891], [2.635, 5.574, 11.396], [7.966, 6.501, 6.148], [5.441, 8.172, 10.009], [6.329, 1.687, 14.786], [9.122, 3.621, 14.486], [3.481, 0.656, 8.311], [3.706, 6.349, 17.728], [1.668, 5.991, 7.582], [7.092, 2.24, 16.141], [1.436, 3.488, 6.282], [2.52, 10.095, 13.927], [2.734, 10.207, 12.36], [7.749, 8.847, 8.842], [3.984, 5.028, 13.78], [5.074, 1.326, 10.313], [0.776, 7.376, 11.679], [9.06, 3.06, 6.628], [9.16, 4.525, 7.272], [2.323, 1.757, 8.499], [9.812, 4.016, 11.153], [10.056, 6.277, 17.047], [1.397, 6.245, 10.627], [2.502, 4.258, 5.269], [5.231, 5.897, 5.491], [8.912, 7.946, 9.449], [4.949, 6.514, 11.939], [0.892, 1.212, 9.02], [1.892, 6.64, 9.061], [5.165, 8.079, 11.588], [0.102, 3.998, 13.896], [6.396, 6.218, 6.635], [0.096, 7.104, 13.18], [6.425, 4.864, 7.572], [9.197, 1.808, 7.661], [6.569, 2.846, 13.675], [5.918, 7.503, 7.491], [6.14, 3.351, 6.995], [2.119, 2.193, 6.946], [5.834, 2.175, 8.065], [2.888, 2.7, 9.713], [3.899, 4.96, 5.919], [3.894, 9.074, 11.922], [10.445, 3.09, 5.688], [4.702, 3.563, 6.246], [6.565, 8.508, 12.41], [3.217, 1.285, 12.062], [8.387, 4.004, 11.829], [0.225, 3.24, 12.383], [8.923, 7.362, 13.343], [3.902, 2.295, 10.951], [4.423, 3.703, 11.545], [9.41, 0.728, 10.383], [7.493, 2.953, 6.113], [7.235, 8.737, 18.984], [8.337, 7.368, 10.842], [10.222, 8.862, 9.715], [1.182, 3.579, 14.966], [9.209, 6.753, 8.479], [0.376, 6.528, 6.661], [5.028, 0.92, 8.73], [10.258, 1.056, 14.923], [9.854, 1.72, 9.144], [5.696, 10.062, 8.23], [9.309, 6.097, 7.031], [1.32, 4.409, 7.642], [4.0, 5.161, 12.203], [7.334, 10.17, 22.913], [7.108, 0.385, 14.24], [2.08, 2.434, 24.679], [5.584, 3.805, 23.203], [4.41, 3.723, 18.896], [1.841, 10.46, 17.227], [3.836, 6.389, 24.306], [3.818, 9.202, 19.258], [2.083, 3.804, 23.206], [4.974, 2.438, 17.244], [9.083, 9.056, 23.206], [2.443, 1.436, 19.957], [5.586, 5.244, 24.73], [7.163, 2.419, 20.602], [0.312, 7.37, 20.512], [7.332, 7.644, 22.722], [0.336, 6.391, 24.306], [0.331, 7.643, 22.722], [9.083, 7.685, 24.679], [5.645, 8.787, 21.136], [1.931, 10.128, 19.173], [5.585, 10.494, 24.729], [5.728, 10.13, 19.523], [1.059, 6.057, 16.496], [5.62, 4.24, 16.613], [9.094, 3.353, 21.014], [2.08, 7.684, 24.681], [0.043, 0.636, 19.867], [2.083, 9.055, 23.207], [7.335, 6.39, 24.305], [3.828, 7.643, 22.723], [4.794, 1.581, 15.279], [0.334, 1.141, 24.304], [0.333, 10.168, 22.916], [0.528, 2.425, 20.55], [5.309, 6.528, 20.047], [9.043, 0.017, 17.348], [2.128, 6.424, 20.244], [0.33, 2.392, 22.72], [6.148, 6.699, 16.299], [10.387, 6.188, 18.711], [8.938, 4.751, 19.275], [7.268, 7.319, 20.525], [9.083, 10.494, 24.729], [3.827, 2.392, 22.72], [5.558, 5.734, 17.967], [0.335, 4.92, 22.916], [2.084, 10.493, 24.73], [2.087, 3.689, 21.06], [5.581, 2.435, 24.675], [1.952, 8.886, 21.063], [3.717, 7.618, 20.579], [2.086, 5.242, 24.731], [3.834, 1.141, 24.304], [9.081, 2.435, 24.675], [3.834, 4.919, 22.916], [5.581, 7.685, 24.678], [9.084, 3.806, 23.204], [5.489, 0.54, 17.798], [7.334, 1.142, 24.302], [3.833, 10.168, 22.916], [7.579, 3.254, 18.864], [5.67, 3.714, 21.171], [5.583, 9.056, 23.205], [3.907, 2.776, 20.598], [7.329, 2.395, 22.719], [7.649, 0.576, 20.024], [9.072, 9.877, 19.231], [9.085, 5.244, 24.729], [9.057, 8.696, 20.989], [7.334, 4.921, 22.914], [9.331, 7.614, 16.543], [9.37, 2.363, 16.676], [9.063, 6.147, 20.834], [8.562, 1.785, 12.898], [7.412, 6.026, 18.917], [3.044, 2.702, 16.984], [0.106, 3.402, 18.855], [5.292, 1.296, 20.521], [0.236, 9.487, 15.876], [2.141, 4.788, 18.222], [0.133, 5.262, 10.555], [7.027, 4.856, 14.936], [0.35, 8.741, 18.964], [9.148, 9.555, 12.104], [0.873, 7.982, 14.222], [9.081, 4.928, 16.99], [2.406, 1.68, 15.064], [0.239, 5.545, 13.493], [7.034, 9.073, 16.227], [3.136, 6.896, 15.196]]}, "structure_after_r2SCAN": {"cell_angstrom": [10.5, 10.5, 30.0], "elements": "Si O O Si Si O O O O Si O O O Si O Si O Si O O O O Si O Si Si Si Si O O Si O O O Si Si Si Si O O O O Si O O O Si O O O O O O O O Si O O O O O O O O O Si O Si O Si O Si O O O Hf O O Hf O Hf Hf Hf O O Hf Hf O Hf O O O Hf O Hf O O O O O Hf Hf O O Hf O Hf O O O O O O Hf Hf O O Hf O O O O O Hf O Hf O O O Hf O Hf O O O Hf Hf O O Hf O O O O La O La O O O O La La O La O O O O La O Ba Ba", "tags": "0111101011101010110111000111001100110100100001010011111111011110001000012122112121212112222112111121222122111121111221221211222222122112121121211111111111111111111", "positions_angstrom": [[6.169, 8.598, 8.65], [1.159, 10.164, 11.599], [9.939, 3.164, 9.744], [10.184, 9.946, 10.985], [8.043, 8.155, 12.152], [3.147, 6.063, 6.891], [2.519, 5.518, 11.395], [7.966, 6.501, 6.148], [5.397, 8.228, 9.997], [5.813, 2.052, 14.637], [8.756, 3.968, 14.327], [3.481, 0.656, 8.311], [2.935, 6.732, 17.572], [1.668, 5.991, 7.582], [6.606, 2.557, 16.004], [1.436, 3.488, 6.282], [2.523, 10.153, 13.94], [2.662, 10.238, 12.362], [7.749, 8.847, 8.842], [3.942, 5.225, 13.77], [5.062, 1.364, 10.31], [0.766, 7.4, 11.673], [9.06, 3.06, 6.628], [9.16, 4.525, 7.272], [2.323, 1.757, 8.499], [9.734, 4.035, 11.071], [9.306, 6.51, 16.843], [1.333, 6.247, 10.619], [2.502, 4.258, 5.269], [5.231, 5.897, 5.491], [8.892, 7.936, 9.453], [4.851, 6.492, 11.786], [0.892, 1.212, 9.02], [1.892, 6.64, 9.061], [5.059, 8.068, 11.551], [-0.183, 4.164, 13.932], [6.396, 6.218, 6.635], [-0.005, 7.15, 13.134], [6.425, 4.864, 7.572], [9.197, 1.808, 7.661], [6.202, 3.195, 13.558], [5.918, 7.503, 7.491], [6.14, 3.351, 6.995], [2.119, 2.193, 6.946], [5.834, 2.175, 8.065], [2.895, 2.737, 9.666], [3.899, 4.96, 5.919], [3.786, 9.05, 11.913], [10.445, 3.09, 5.688], [4.702, 3.563, 6.246], [6.454, 8.436, 12.424], [3.135, 1.275, 11.967], [8.222, 3.929, 11.466], [-0.009, 3.383, 12.44], [8.821, 7.238, 13.234], [3.858, 2.314, 10.929], [4.321, 3.715, 11.571], [9.348, 0.758, 10.38], [7.493, 2.953, 6.113], [6.507, 8.98, 18.735], [8.22, 7.332, 10.786], [10.176, 8.868, 9.771], [0.673, 3.592, 15.158], [9.209, 6.753, 8.479], [0.376, 6.528, 6.661], [5.028, 0.92, 8.73], [9.642, 1.151, 14.705], [9.854, 1.72, 9.144], [5.696, 10.062, 8.23], [9.309, 6.097, 7.031], [1.32, 4.409, 7.642], [3.897, 5.184, 12.187], [6.582, 10.464, 22.67], [6.452, 0.703, 14.033], [1.329, 2.729, 24.436], [4.833, 4.1, 22.96], [3.612, 4.297, 18.77], [1.084, 10.719, 17.058], [3.084, 6.684, 24.063], [3.061, 9.525, 19.018], [1.332, 4.099, 22.963], [4.58, 2.655, 17.278], [8.332, 9.35, 22.963], [1.648, 1.702, 19.878], [4.835, 5.538, 24.487], [6.418, 2.671, 20.36], [-0.451, 7.641, 20.283], [6.581, 7.938, 22.479], [-0.416, 6.685, 24.063], [-0.42, 7.937, 22.479], [8.332, 7.98, 24.436], [4.896, 9.147, 20.888], [1.158, 10.434, 19.019], [4.834, 10.789, 24.486], [4.992, 10.37, 19.175], [0.3, 6.346, 16.278], [4.99, 4.505, 16.586], [8.324, 3.633, 20.763], [1.33, 7.979, 24.438], [-0.751, 0.96, 19.583], [1.332, 9.349, 22.964], [6.584, 6.685, 24.062], [3.077, 7.937, 22.48], [4.296, 2.062, 15.188], [-0.417, 1.436, 24.061], [-0.418, 10.463, 22.673], [-0.207, 2.715, 20.328], [4.58, 6.847, 19.912], [8.339, 0.237, 17.107], [1.369, 6.738, 20.041], [-0.421, 2.687, 22.477], [5.343, 7.002, 16.143], [9.615, 6.471, 18.502], [8.174, 5.017, 19.056], [6.538, 7.619, 20.314], [8.332, 10.788, 24.486], [3.076, 2.687, 22.477], [4.769, 6.041, 17.853], [-0.416, 5.214, 22.673], [1.333, 10.788, 24.487], [1.327, 4.019, 20.806], [4.83, 2.73, 24.432], [1.207, 9.204, 20.83], [2.958, 7.923, 20.332], [1.335, 5.537, 24.488], [3.083, 1.436, 24.061], [8.33, 2.73, 24.432], [3.083, 5.214, 22.673], [4.83, 7.98, 24.434], [8.333, 4.101, 22.961], [4.977, 0.59, 17.37], [6.583, 1.437, 24.059], [3.082, 10.463, 22.673], [6.755, 3.513, 18.635], [4.92, 3.928, 20.947], [4.832, 9.351, 22.962], [3.135, 3.14, 20.313], [6.578, 2.689, 22.476], [6.844, 0.811, 19.829], [8.307, 10.15, 18.991], [8.334, 5.539, 24.486], [8.311, 8.987, 20.762], [6.584, 5.216, 22.671], [8.534, 7.797, 16.275], [8.894, 2.549, 16.46], [8.327, 6.423, 20.624], [8.148, 1.998, 12.821], [6.652, 6.283, 18.744], [2.636, 2.659, 17.146], [-0.603, 3.69, 18.631], [4.521, 1.779, 19.69], [-0.452, 9.585, 15.73], [1.418, 5.067, 17.927], [0.007, 5.347, 10.566], [6.408, 5.132, 14.908], [-0.41, 9.026, 18.743], [8.986, 9.521, 12.074], [0.553, 8.248, 14.104], [8.345, 5.156, 16.833], [1.995, 1.654, 15.215], [0.346, 5.648, 13.566], [6.326, 9.33, 15.888], [2.8, 7.183, 15.022]]}, "run_times": ["melt and quench of 2 cells with the learned potential PET-MAD, 64 runs (163 atoms): 2,052 to 6,384 s each on 4 vCPUs (AMD EPYC, Intel Xeon).", "r²SCAN relaxation, 128 runs (163 atoms): 150 to 1,364 s each on 16 vCPUs (AMD EPYC, Intel Xeon).", "HSE06 single point, 4 runs (163 atoms): 572 to 714 s each on 16 vCPUs (AMD EPYC)."]}